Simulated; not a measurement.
{"material": "amorphous Ge₂₁Sn₆Te₃₈Se₃₅", "nominal_atomic_percent": {"Ge": 21.0, "Se": 35.0, "Sn": 6.0, "Te": 38.0}, "how_its_cells_were_made": "A learned potential (a NEP) cooled 6 melts of about 100 atoms (starting temperature 1200 K) at 0.7 K/ps, under 0.3 GPa, and another, PET-MAD, annealed them. VASP, in r²SCAN+rVV10 without spin, then relaxed each glass's atoms and volume at 0 K. The melts were cooled under a load, which was chosen to bring six trial glasses near their measured densities. So fast a quench leaves more disorder than a real glass has, and the composition may really crystallise or unmix.", "cell": "Number 2 of 6. One cell's values scatter about the glass's.", "atoms_in_the_cell": {"Ge": 21, "Se": 35, "Sn": 6, "Te": 38}, "structure": {"method": "A learned potential's quench, last relaxed in r²SCAN+rVV10 by our DFT code.", "cubic_cell_side_angstrom": 14.868, "positions_angstrom": {"Ge": [[13.5, 14.45, 11.4], [4.06, 10.9, 11.83], [7.74, 0.24, 1.54], [2.23, 5.56, 8.85], [12.51, 3.09, 3.42], [4.31, 6.82, 11.59], [14.23, 6.88, 11.88], [7.09, 8.16, 1.39], [7.46, 4.52, 6.55], [6.53, 5.68, 3.22], [12.24, 7.79, 2.12], [5.54, 4.47, 9.08], [8.2, 11.0, 8.26], [5.83, 12.69, 9.16], [4.23, 0.75, 3.3], [10.69, 1.77, 12.04], [13.11, 11.39, 1.72], [3.65, 13.97, 6.45], [13.0, 5.3, 0.43], [1.29, 12.88, 9.71], [13.08, 9.91, 4.94]], "Se": [[6.17, 5.29, 11.28], [12.84, 1.25, 12.95], [13.32, 10.35, 7.23], [4.57, 6.55, 4.28], [0.59, 10.84, 1.93], [10.76, 2.71, 9.89], [2.6, 10.69, 10.01], [11.63, 8.06, 4.41], [14.86, 5.42, 9.9], [7.08, 2.87, 8.24], [10.88, 6.24, 0.96], [5.45, 0.1, 5.27], [5.83, 12.5, 11.55], [5.87, 1.76, 1.83], [3.36, 3.51, 9.18], [5.15, 8.83, 12.61], [13.19, 3.05, 1.09], [13.98, 0.45, 9.24], [9.26, 10.38, 10.31], [9.3, 10.03, 6.43], [4.14, 14.27, 8.78], [0.38, 7.91, 6.84], [8.25, 7.45, 3.48], [7.9, 13.36, 8.21], [12.18, 12.48, 11.18], [12.3, 11.89, 3.89], [13.76, 4.84, 13.08], [11.93, 9.64, 0.69], [3.22, 11.6, 13.91], [5.98, 6.2, 7.48], [14.36, 6.78, 1.71], [3.46, 7.47, 9.49], [5.84, 10.42, 8.35], [8.37, 9.24, 14.57], [6.7, 3.63, 4.47]], "Sn": [[7.41, 8.23, 10.56], [4.16, 14.12, 14.19], [11.1, 8.73, 8.91], [0.98, 13.16, 3.57], [7.0, 8.71, 5.67], [13.2, 6.35, 7.88]], "Te": [[7.21, 0.74, 11.1], [9.51, 14.34, 11.89], [2.3, 0.93, 12.95], [14.59, 0.11, 1.5], [1.26, 8.14, 13.1], [11.97, 8.1, 11.77], [0.26, 12.51, 6.69], [8.85, 13.9, 3.58], [2.95, 11.53, 5.8], [12.71, 13.42, 0.23], [2.61, 5.75, 13.2], [12.83, 0.59, 4.04], [2.95, 6.59, 2.35], [5.98, 10.97, 4.19], [8.69, 7.26, 13.0], [2.05, 6.04, 6.32], [9.3, 6.32, 9.17], [3.58, 13.41, 2.07], [9.62, 3.44, 13.75], [1.44, 0.4, 6.22], [2.11, 2.37, 3.67], [9.14, 11.83, 1.75], [6.66, 5.69, 0.61], [14.35, 11.04, 10.79], [12.22, 14.01, 7.81], [5.08, 9.78, 1.9], [7.26, 13.04, 0.03], [9.9, 1.57, 0.92], [0.59, 9.21, 4.09], [6.24, 1.32, 13.56], [9.93, 3.5, 3.75], [2.76, 3.98, 1.47], [9.95, 5.12, 6.13], [10.95, 0.96, 6.28], [11.19, 5.14, 10.85], [0.85, 13.43, 12.45], [14.35, 4.6, 4.48], [13.8, 3.69, 7.01]]}}, "density": {"method": "The volume that VASP's r²SCAN+rVV10 gave after the learned potential's quench.", "known_error": "It was about 4% under the measured density in 32 chalcogenide glasses and films.", "g_per_cm3": 4.98}, "thermal_conductivity": {"method": "Calculated by the harmonic theory of Allen and Feldman, in r²SCAN+rVV10 without spin, by our plane-wave PAW DFT code. That relaxed the cell's atoms again at its volume, to 0.003 eV/Å, and found its force constants by perturbation theory, at 300 eV and Γ. They were interpolated to 4×4×4 wavevectors. The long-ranged forces of the Born charges are left out in this cell, where the filled and empty levels at that k-point, which may be a defect's, lie within 0.5 eV, and the levels there are smeared by 0.05 eV. A mode's diffusivity sums its couplings to the others by the heat flux, and we gave that sum's delta function a Gaussian's standard deviation of 0.33 meV, which is four spacings of the lower half of the modes. The modes have Bose–Einstein statistics, and the structure is frozen at every temperature. Anharmonicity, the long free paths of sound waves, any electrons' heat and a film's interfaces are left out.", "known_error": "It usually reads low, and it failed its check on changes. For about 35 chalcogenide glasses and films at room temperature, it gave a median of about 0.75 of the measured value, and 0.6 to 1.15 for eight in ten. Most bulk selenides read about 0.7, as did Ge₂Sb₂Te₅, the best-measured film, while one laboratory's films and two Te-rich glasses mostly read high. It followed the changes among bulk Ge–Ga–Se glasses, but among like tellurides it did worse than assuming none. Other temperatures are unchecked, and many such glasses soften or crystallise below 600 K.", "cautions": ["Some of these results are doubtful; see the notes after them."], "at_300_k_w_per_m_k": 0.121, "along_x_y_and_z_at_300_k_w_per_m_k": [0.131, 0.105, 0.127], "by_temperature_w_per_m_k": {"100 K": 0.113, "150 K": 0.118, "200 K": 0.12, "250 K": 0.121, "300 K": 0.121, "400 K": 0.122, "500 K": 0.122, "600 K": 0.122}, "notes_on_the_results": {"cautions": ["In this cell, some interpolated modes away from Γ are imaginary, and are left out."]}}, "run_times": ["r²SCAN+rVV10 relaxation, perturbation theory and Allen–Feldman sums in our DFT code (100 atoms): 2,871 s on 16 vCPUs (AMD EPYC)."]}